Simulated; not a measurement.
{"step": "HCHO* → HCO* + H*", "face": "hexagonal MoSi₂(10-11)", "about": "Part of a network of reactions for the thermal atomic layer deposition of MoSi2 on itself. The slab was cut from the crystal at rev-vdW-DF2's lattice (a = 4.612, c = 6.600 Å), and is 6.8 Å thick, with its lowest 45% of atoms held and Si outermost. In rev-vdW-DF2 it had the lowest surface energy, by only 0.7%, of 24 endings of 6 low-index faces that aren't polar, each in its smallest cell, at chemical potentials midway between those of the film's equilibria with its two neighbouring solids. In rev-vdW-DF2's tests of this slab with Cl, CO and an adatom, a finer k-mesh than the energies' moved an energy of adsorption by up to 0.02 eV (1.5%), a wider cell (where the site was the same) by 0.02 eV (1.3%), and more held layers by 0.03 eV (2.0%), where the percentages are of those energies' mean size. The solid MoSi2 of a cycle's reactions is the usual form, against which this one's static energy is +0.028 eV an atom in rev-vdW-DF2. The film is taken to be this form of the crystal, though it may grow in another, or be amorphous.", "method": "Plane-wave PAW DFT in our DFT code. rev-vdW-DF2 made the structures and vibrations, from starts that learned potentials proposed, and r²SCAN+rVV10, optB88-vdW and RPBE are single points on those structures. optB88-vdW is close kin to rev-vdW-DF2, so their agreement shows little, and RPBE has no dispersion, so it binds large fragments too weakly. A star marks what is adsorbed. Each fragment is alone in its cell on a clean face, where a film that grows is crowded and rough. Energies are electronic, with no zero-point energy unless they say so. The slab is Mo18Si42, with its lowest 27 atoms held, in a cell of 1.07 nm² by 22.5 Å, with a dipole correction. Its k-mesh is 2×2 shifted for structures and 3×3 for energies, which are extrapolated from a Gaussian smearing of 0.2 eV. Each energy had a search for lower electronic states. rev-vdW-DF2's also tested for a magnet, and the other methods have spin only where it found one. Wavenumbers are with the slab held still, so by the reduced mass the stretch of a bond to one of its atoms is too low, by up to about half where that atom is much the lighter. Reactants and products are each at their lowest found, and apart, from runs that aren't among those timed here. Free molecules and solids were relaxed in rev-vdW-DF2 too, in cells and meshes of their own, and each method has one cutoff for them and the slab. Atoms count as bonded within 1.22 times the sum of their covalent radii plus 0.1 Å, and hollows of different stacking aren't told apart.", "search": "The learned potential PET-MAD began 18 scans and 40 guesses with the bonds half made, and refined the lowest, which it also tried at 24 other places. Another learned potential climbed from 32 copies of the lowest tops. DFT tried 2 of the lowest paths, and a lower one may exist. Moves between sites and conformers are taken to be faster than the step. One calculator jumped between all these structures, which is the likely cause of any warning on its trajectory's energy.", "known_errors": ["Against 15 barriers of small molecules on Ru, Rh, Ir and NiAl, derived from measurements (three are those of functionals that match molecular beams, one of them RPBE), the mean absolute error was 0.41 eV (46% of the mean size) in rev-vdW-DF2, 0.50 (55%) in r²SCAN+rVV10, 0.35 (39%) in optB88-vdW and 0.16 (18%) in RPBE. On average rev-vdW-DF2 put the 7 from the gas 0.56 eV (77%) too low, the 5 splittings on the surface 0.29 eV (31%) too low and the 3 recombinations 0.28 eV (22%) too high. In rev-vdW-DF2, 29 differences between them of over 0.2 eV (0.87 on average) were 58% off, and 86% had the right sign. So rev-vdW-DF2 missed our pass mark (0.2 eV and 25%, with differences under 50% off and 85% right in sign). RPBE met it. Trends between faces are barely tested. No measured case had a halogen, a precursor or a large ligand, or was on Mo or a silicide.", "A random 162 steps were searched again on PET-MAD alone, about three times as hard and from another seed. In rev-vdW-DF2 its top was over 0.1 eV lower (about 14% of a typical barrier) in 24, and that much higher in 11. Only 10 of the lower ones were converged saddles that lead to the products, and those were at most 0.5 eV lower.", "As a test of the program alone, VASP made r²SCAN+rVV10 single points on the same structures for 1099 steps of smaller fragments without spin. Its barriers differed from our DFT code's by a mean 0.004 eV (0.6% of their mean size), and by at most 0.03."], "outcome": "The top is a saddle that was converged on DFT's forces, with a negative curvature along its mode. DFT relaxations from its two sides gave the structures before and after it. Those could stop at 0.05 eV/Å, so either may be a shelf and no true minimum.", "top_above_the_reactants_eV": {"rev-vdW-DF2": 0.97, "r²SCAN+rVV10": 1.09, "optB88-vdW": 1.01, "RPBE": 1.17, "range": "0.20 eV, 19% of their mean size (0.12 eV without RPBE)"}, "top_above_the_free_molecule_eV": {"rev-vdW-DF2": -0.94, "r²SCAN+rVV10": -1.12, "optB88-vdW": -0.89, "RPBE": -0.18, "range": "0.94 eV, 120% of their mean size (0.23 eV without RPBE)", "signs": "agree"}, "reaction_energy_eV": {"rev-vdW-DF2": 0.09, "r²SCAN+rVV10": 0.15, "optB88-vdW": 0.06, "RPBE": 0.47, "range": "0.41 eV, 213% of their mean size (0.09 eV without RPBE)", "signs": "agree"}, "rates": {"about": "By transition-state theory, at kT/h over the highest in free energy of the top and the two sides, with no tunnelling, diffusion or count of equivalent paths. Where two fragments meet, a constant is per site, and is to be multiplied by both coverages. The adsorbate's atoms vibrate harmonically on a rigid slab, with imaginary modes and those under 50 cm⁻¹ raised to that, which understates the entropy of what is loosely bound.", "°C": [200, 300, 400], "forward": {"rev-vdW-DF2_zero_point_change_to_the_top_eV": -0.16, "rev-vdW-DF2_prefactor_over_the_top_at_300_°C_per_s": "3.3e+12", "log10_rate_constant_per_s": {"rev-vdW-DF2": [3.9, 5.4, 6.5], "r²SCAN+rVV10": [2.6, 4.4, 5.7], "optB88-vdW": [3.5, 5.1, 6.3], "RPBE": [1.8, 3.7, 5.1], "range": [2.1, 1.7, 1.4], "range_without_RPBE": [1.3, 1.0, 0.8]}}, "backward": {"rev-vdW-DF2_zero_point_change_to_the_top_eV": -0.03, "rev-vdW-DF2_prefactor_over_the_top_at_300_°C_per_s": "1.3e+13", "log10_rate_constant_per_s": {"rev-vdW-DF2": [4.0, 5.6, 6.8], "r²SCAN+rVV10": [3.4, 5.2, 6.4], "optB88-vdW": [3.3, 5.0, 6.3], "RPBE": [5.9, 7.2, 8.1], "range": [2.6, 2.2, 1.8], "range_without_RPBE": [0.7, 0.6, 0.5]}}, "from_the_gas": {"about": "Of an ideal gas that is trapped at every collision, and then either leaves or takes this step, on 15 sites a nm².", "collisions_per_site_and_s_at_10_Pa": [15000.0, 13000.0, 12000.0], "log10_chance_per_collision": {"rev-vdW-DF2": [0.0, 0.0, 0.0], "r²SCAN+rVV10": [0.0, 0.0, 0.0], "optB88-vdW": [0.0, 0.0, 0.0], "RPBE": [-2.1, -2.5, -2.7], "range": [2.1, 2.5, 2.7], "range_without_RPBE": [0.0, 0.0, 0.0]}}}, "in_rev-vdW-DF2": {"apart": {"HCHO*": "C to 1 Si; O to 1 Si", "HCO*": "C to 1 Mo and 1 Si; O to 1 Mo and 1 Si", "H*": "H to 1 Mo and 1 Si"}, "along_the_path": {"before": {"eV_against_the_top_on_the_structures_mesh": -0.34, "parting_C1–H2_Å": 1.17, "bonded": "C to 1 Mo and 1 Si; H to 1 Mo; O to 1 Si"}, "top": {"eV_against_the_top_on_the_structures_mesh": 0.0, "parting_C1–H2_Å": 1.61, "bonded": "C to 1 Mo and 1 Si; H to 1 Mo; O to 1 Si"}, "after": {"eV_against_the_top_on_the_structures_mesh": -0.37, "parting_C1–H2_Å": 2.36, "bonded": "C to 1 Mo and 1 Si; H to 1 Mo and 1 Si; O to 1 Si"}}, "at_the_top": {"bonds_to_the_slab_Å": {"C1–Si(s)": [1.93], "C1–Mo(s)": [2.34], "H2–Mo(s)": [1.83], "O4–Si(s)": [1.69]}, "own_bonds_Å": {"C1–H3": 1.1, "C1–O4": 1.39}, "bader_charge_e": -1.64, "bader_charges_e": {"C1": -0.24, "H2": -0.14, "H3": 0.06, "O4": -1.33}, "work_function_eV": {"clean": 5.07, "with_it": 4.94}, "d_band_centre_of_the_bonded_atoms_when_clean_eV": -0.1, "largest_move_of_a_slab_atom_Å": 0.6, "wavenumbers_cm-1": "997i 194 313 365 493 589 626 935 996 1253 1575 2964", "structure_Å": "C1 0.00 0.00 0.78; H2 -1.53 -0.47 0.53; H3 -0.06 -0.71 1.61; O4 0.08 1.30 1.27; Mo(s) -1.20 -0.08 -1.23; Si(s) 1.26 -0.65 -0.53; Si(s) 0.10 2.65 0.26"}}, "notes": ["No barrier was sought between the gas and its adsorbed state."], "run_times": ["a search for a fragment's poses with the learned potential PET-MAD (64 atoms): 243 s on 16 vCPUs (Intel Xeon).", "a search for a step's saddles with the learned potential PET-MAD (64 atoms): 435 s on 16 vCPUs (Intel Xeon).", "rev-vdW-DF2 search for a saddle and its ends in our DFT code, with the learned potential PET-MAD choosing the steps (64 atoms): 345 s on 16 vCPUs (Intel Xeon).", "rev-vdW-DF2 relaxation of a slab in our DFT code (60 atoms): 35 s on 16 vCPUs (Intel Xeon).", "rev-vdW-DF2 single point on a slab in our DFT code, with a search for lower electronic states, 3 runs (60 to 64 atoms): 17 to 466 s each on 16 vCPUs (AMD EPYC, Intel Xeon).", "r²SCAN+rVV10 single point on a slab in our DFT code, with a search for lower electronic states, 2 runs (60 to 64 atoms): 61 to 264 s each on 16 vCPUs (AMD EPYC, Intel Xeon).", "optB88-vdW single point on a slab in our DFT code, with a search for lower electronic states, 2 runs (60 to 64 atoms): 83 to 101 s each on 16 vCPUs (Intel Xeon).", "RPBE single point on a slab in our DFT code, with a search for lower electronic states, 2 runs (60 to 64 atoms): 31 to 34 s each on 16 vCPUs (Intel Xeon).", "searches for saddles and their ends with a learned potential, and not DFT (64 atoms): 17 s on one shared H100.", "rev-vdW-DF2 force constants of an adsorbate by finite differences in our DFT code (64 atoms): 203 s on 16 vCPUs (AMD EPYC)."]}